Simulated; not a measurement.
{"formula": "ZrN", "space_group": "Fm-3m", "property": "a structure, formation energy and energy above competing phases from up to four learned potentials", "method": {"name": "a look by learned potentials, starting from the crystal as relaxed in r²SCAN", "program": "UPET 0.3.1; MACE 0.3.16; ASE 3.30", "run_in": "the learned potential PET-MAD", "as_run": ["Learned potentials relaxed the crystal again, with its symmetry kept, so the structure and all values here come from their relaxations and not from DFT's. They give no moments and no gap. This is PET-MAD's structure."], "in_general": "Up to four learned potentials, and not DFT, relax the crystal, its elements and its likeliest competing phases: PET-MAD 1.6 and PET-OMATPES, which learned r²SCAN, and PET-OMat and MACE-MPA-0, which learned PBE. The first that suits it gives the values. None has dispersion or tells magnetic orders apart. For nine in ten dense, nonmagnetic crystals, volume was within 1% of r²SCAN's, and energy above competing phases within 25 meV per atom. ASE relaxes each structure, and our own scripts compare their energies. A gas is taken as a solid, with a fixed correction to r²SCAN's gas in the potentials that learned that functional."}, "notes": ["potential | learned from | space group | volume (Å³ per atom) | formation energy (eV per atom) | height above the lowest mixture (meV per atom) | height above the formula's lowest other listed structure (meV per atom)", "Fixed settings of the potentials' relaxations of a crystal and its competing phases, unless a run says otherwise: BFGS moves the atoms and the cell together, in steps of up to 0.15 Å, until the forces are under 0.003 eV/Å or ten energies in a row lie within 0.04 meV per atom. It stops after 300 steps, or fewer in a cell of over 20 atoms, and has then settled only if its energy moved by under 2 meV per atom in the last fifth of those steps."], "values": {"volume_in_a_learned_potential_at_its_own_relaxed_structure_in_Å³_per_atom": 12.16, "formation_energy_in_a_learned_potential_at_its_own_relaxed_structures_in_eV_per_atom": -1.948, "energy_above_competing_phases_in_a_learned_potential_at_its_own_relaxed_structures_in_meV_per_atom": 13}, "structure": {"cell": {"a": 4.586}, "sites": [["Zr", "4a", 0, 0, 0], ["N", "4b", 0.5, 0.5, 0.5]], "relaxed_in": "r²SCAN", "starting_structure": "a measured one from the Crystallography Open Database"}, "notes_on_the_results": {"notes": ["Learned potentials relaxed the crystal again, with its symmetry kept, so the structure and all values here come from their relaxations and not from DFT's. They give no moments and no gap. This is PET-MAD's structure.", "Relaxed ZrN: space group Fm-3m, 2 atoms in the primitive cell, 12.16 Å³ per atom, 7.18 g/cm³", "{\"group\": \"Fm-3m\", \"cell\": {\"a\": 4.599}, \"sites\": [[\"Zr\", \"4a\", 0, 0, 0], [\"N\", \"4b\", 0.5, 0.5, 0.5]]}", "Neighbours: Zr has 6 N at 2.30 Å and 12 Zr at 3.25 Å [ZrN₆ octahedron]. N has 6 Zr at 2.30 Å.", "PET-MAD | r²SCAN | Fm-3m | 12.16 | −1.948 | −62 | 13", "PET-OMATPES | r²SCAN | Fm-3m | 12.07 | −1.945 | −81 | 8", "PET-OMat | PBE | Fm-3m | 12.13 | −1.757 | −85 | −9", "MACE-MPA-0 | PBE | Fm-3m | 12.24 | −1.686 | −80 | −12", "Each potential's energies are on its own scale. It relaxed the elements too, and the listed phases that were likeliest to compete: 3 compounds of other formulas and 2 other structures of this formula. In PET-MAD the energy above these competing phases is 13 meV per atom, which is the height above the lowest other listed structure.", "In each potential, the lowest mixture is 50% Zr₇N₈ (from OQMD, space group P-1) and 50% Zr₈N₇ (from OQMD, space group C2/m), by atoms. In each potential, the formula's lowest other listed structure is ZrN (from our own calculations, space group P6_3/mmc).", "Relaxing the crystal took 2 steps in PET-MAD, 2 steps in PET-OMATPES (from PET-MAD's result), 2 steps in PET-OMat and 2 steps in MACE-MPA-0."]}, "run_times": {"this_calculation": ["The learned potentials MACE-MPA-0, PET-MAD, PET-OMat and PET-OMATPES, relaxation in each, 10 runs: from 18 s (2 atoms) to 36 s (8 atoms) on 4 vCPUs, summing to 4.0 min."]}}